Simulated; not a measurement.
{"formula": "Cu4TiSe4", "space_group": "I-42m", "property": "dielectric response", "method": {"name": "r²SCAN perturbation theory, at 0 K", "program": "dft", "known_error": "In our tests against measurements, in r²SCAN, electronic permittivities over 5, in transition metals' compounds, were typically 16% too high (12 crystals), and static ones under 20 in those compounds were 13% off (10, mostly measured at room temperature)."}, "notes": ["In our tests on crystals that have gaps under 1.5 eV and no Pb or Bi, the electronic permittivity was up to 40% off.", "Our six compounds of Cu had electronic permittivities 15 to 38% too high.", "The indices and the reflectance, at normal incidence, hold well below the gap and above the vibrations, and the polarisability is by Clausius and Mossotti's relation. A single permittivity is a mean over directions, and the single index and the reflectance follow from the mean electronic permittivity. The principal indices are listed lowest first, and the birefringence is their spread.", "Tensors have x along a and y in the plane of a and b, and a Born tensor is that of the atom at its site's listed position, with a row for each direction of the field. An element's sites are numbered in the structure's order.", "The listed frequencies are harmonic, at Γ and transverse, with each degenerate set given once. Stability away from Γ wasn't calculated.", "The static permittivity is for a cell that keeps its shape, so it leaves out any part from a piezoelectric strain.", "The remaining notes are on the crystal's structure and ground state.", "r²SCAN puts Cu's and Ag's filled d levels too high, so such a compound's gap is typically 0.6 to 1.1 eV too narrow, and can close."], "caution": "Some of these results are doubtful; see the notes after them.", "structure": {"cell": {"a": 5.627, "c": 11.209}, "sites": [["Cu", "4c", 0, 0.5, 0], ["Cu", "4e", 0, 0, 0.2472], ["Ti", "2a", 0, 0, 0], ["Se", "8i", 0.2506, 0.2506, 0.375]], "relaxed_in": "r²SCAN", "starting_structure": "a calculated one, made by putting other elements into a structure from the Materials Project or the Crystallography Open Database and relaxing it with the learned potential PET-OMat"}, "values": {"static_permittivity": 10.7, "electronic_permittivity": 9.78, "ionic_permittivity": 0.92, "refractive_index": 3.13, "principal_refractive_indices": [3.116, 3.116, 3.151], "birefringence": 0.035, "reflectance_below_the_gap": 0.266, "electronic_polarisability_Å3_per_formula_unit": 31.6, "static_permittivity_tensor": [[10.7, 0, 0], [0, 10.7, 0], [0, 0, 10.8]], "electronic_permittivity_tensor": [[9.71, 0, 0], [0, 9.71, 0], [0, 0, 9.93]], "born_charges_e": [{"site": "Cu1", "mean": 0.46, "tensor": [[0.6, 0, 0], [0, 0.24, 0], [0, 0, 0.53]]}, {"site": "Cu2", "mean": 0.8, "tensor": [[0.88, 0.15, 0], [0.15, 0.88, 0], [0, 0, 0.64]]}, {"site": "Ti", "mean": 2.02, "tensor": [[1.94, 0, 0], [0, 1.94, 0], [0, 0, 2.18]]}, {"site": "Se", "mean": -1.13, "tensor": [[-1.13, -0.66, -0.66], [-0.66, -1.13, -0.66], [-0.58, -0.58, -1.13]]}], "infrared_active_frequencies_cm-1": [68, 96, 135, 139, 156, 164, 180, 184, 187, 331, 331], "permittivity_that_each_adds": [0.0, 0.06, 0.02, 0.01, 0.18, 0.05, 0.06, 0.06, 0.04, 0.29, 0.15], "other_optical_frequencies_cm-1": [78, 109, 164, 183, 183, 244], "highest_polar_longitudinal_frequency_cm-1": 339}, "ground_state": {"method": "r²SCAN", "program": "dft", "energy_above_hull_meV_per_atom": 0, "magnetic_order": "none"}, "notes_on_the_results": {"notes": ["The k-mesh may be coarse for the vibrations. It wasn't refined further, since a small error in their forces would change the static permittivity by under 4%.", "Of the 0.92 that the ions add to the mean permittivity, 0.29 comes from the vibration at 331 cm⁻¹ (kinetic energy 67% Ti and 29% Se), 0.18 from that at 156 cm⁻¹ (56% Se, 22% Cu and 22% Ti) and 0.15 from that at 331 cm⁻¹ (68% Ti and 29% Se). The polar vibrations' mean frequency, weighted by what each adds and taken over inverse squares, is 188 cm⁻¹.", "The lowest optical vibration's kinetic energy is 57% Cu and 43% Se, and the highest one's 68% Ti and 29% Se."]}, "run_times": {"this_property": ["r²SCAN DFPT Γ-point phonons, permittivity and Born charges with their ground state (9 atoms, 75 k-points, further k-points of its own for the field's response): 25 s on 16 vCPUs (Intel Xeon)."]}}